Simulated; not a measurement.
{"material": "amorphous SiO₂/largely crystalline HfO₂ with an oxide layer of 75% P and 25% La", "family": "dipole layers between amorphous silica and largely crystalline hafnia", "design": {"dopant": "La", "codopant": "P", "share": 75}, "added_cations_1e14_per_cm2": {"La": 1.81, "P": 5.44}, "method": "Learned potentials made this structure. NEP89 quenched the two films, and PET-MAD relaxed them, and then, with every mass set to 25 u, melted the middle of the stack at 5000 K, held it at 3200 K for 4.5 ps, cooled it to 1400 K in 9 ps and then to 100 K, and relaxed it. r²SCAN at 500 eV (PAW, Γ point, dipole correction) then relaxed it for up to 12 steps, towards 0.12 eV/Å. Atoms tagged 0 stayed where the potentials put them, and those tagged 2 moved as one body. The undoped stacks' and crystalline oxides' values were calculated beforehand in the DFT code, with the same PAW files. A threshold shift is the vacuum step of a blank, which is the same stack with a layer of HfO₂, less this stack's. In trials with P alone, no chain of bonds joined the silica to the hafnia in 3 of 16 cells. The shift of such a cell is that of two separate faces with the oxide between them, and not of a bonded gate stack.", "check_against_measurements": "This method missed its check: for six elements, differences between mean shifts were 0.32 V off, where 0.25 was allowed and predicting no change gives 0.44. That supports a large change's direction, and not its size. The other quantities are unchecked. No measured shift was compared for P.", "limits": "There is no silicon channel, gate metal or fixed charge, and the layer was put at the interface by hand. The potentials have no explicit long-range electrostatics. PET-MAD's energies favour large dipoles more than r²SCAN's do, so it probably exaggerates differences between layers. The slab's free faces can set its gap. The melt's height is fixed by an assumed volume for each oxide, which the added thickness mostly repeats.", "note": "This is one small glass. Its step scatters from glass to glass by 0.6 to 1.2 V, depending on the layer, so only the mean of many is a prediction. A state's shares are as the DFT code divides it among the atoms, and another division would give other shares.", "zero_of_the_shifts": "The blank only adds HfO₂ to HfO₂, which should shift nothing, yet its vacuum step lies 0.26 ± 0.05 V from that of the stack with no layer, for an unknown cause. So the zero of these shifts is unsure by about that much, and those from the blank were mostly more negative than the measured ones.", "threshold_shift_of_all_cells_V": {"mean": -0.51, "standard_error": 0.103, "cells": 127, "mean_from_the_stack_with_no_layer": -0.246}, "r2SCAN": {"vacuum_step_hafnia_less_silica_eV": 0.306, "slab_gap_eV": 3.783, "highest_filled_state_shares": {"O": 0.95, "Si": 0.0, "Hf": 0.05, "P": 0.0, "La": 0.0}, "lowest_empty_state_shares": {"O": 0.68, "Si": 0.3, "Hf": 0.0, "P": 0.0, "La": 0.01}, "threshold_shift_V": -1.826, "largest_force_left_eV_per_angstrom": 0.105, "dopants": {"La": {"effective_coordination_number": 4.63, "oxygen_bond_angstrom": 2.359, "share_of_its_oxygens_on_Si": 0.09, "share_of_its_oxygens_on_Hf": 0.36}, "P": {"effective_coordination_number": 3.91, "oxygen_bond_angstrom": 1.535, "share_of_its_oxygens_on_Si": 0.09, "share_of_its_oxygens_on_Hf": 0.5}}, "Si_O_Si_bridges": 47, "oxygens_on_one_Si": 2, "O_O_bonds": 0}, "structure_from_the_learned_potentials": {"cell_angstrom": [10.5, 10.5, 30.0], "elements": "O Si O Si O O O Si O O Si Si O O Si Si O Si O Si O O O O O O Si O O Si Si O Si O O O O O O O O O Si O Si Si Si Si O O O O O O O O Si Si O O O O Si Si O O Si O O O O Si O O Hf O Hf O O O O O O O Hf Hf O Hf O O O O O O O O O O O Hf O Hf O O O Hf Hf O Hf O Hf O O O O Hf O O O O O Hf Hf Hf O Hf O Hf O O O O O Hf Hf O Hf Hf Hf O Hf O Hf O P La P O O O O O O La O O O O P P O O O P O O O O P O", "tags": "10011010111001110001011000111001110010000001100101111000100010110011111012112111111111122212211122222221211122212221212122211111222121122221112211111111111111111111111111", "positions_angstrom": [[6.215, 1.255, 12.228], [8.084, 5.656, 6.491], [2.458, 1.23, 7.687], [0.622, 1.802, 11.797], [4.103, 6.132, 9.814], [4.621, 7.228, 5.396], [2.538, 3.145, 9.715], [8.967, 0.831, 7.075], [4.053, 7.32, 12.136], [5.799, 8.098, 10.324], [2.983, 3.471, 11.232], [7.81, 8.662, 6.693], [7.625, 8.585, 8.326], [8.331, 6.725, 10.465], [3.168, 6.427, 11.106], [6.581, 9.168, 9.409], [8.011, 5.58, 8.12], [2.859, 3.557, 5.658], [8.404, 7.239, 6.164], [8.205, 6.523, 12.074], [5.014, 1.647, 7.134], [9.081, 7.669, 12.757], [9.742, 2.628, 11.742], [6.356, 9.006, 6.061], [0.539, 3.223, 7.856], [4.599, 8.04, 7.859], [5.962, 2.506, 11.182], [9.324, 4.379, 9.985], [6.639, 6.732, 12.453], [5.016, 5.669, 5.81], [3.93, 6.607, 8.286], [7.367, 10.081, 10.522], [1.238, 7.388, 9.107], [2.76, 4.998, 11.707], [9.648, 1.973, 6.127], [4.716, 5.544, 7.388], [0.864, 0.922, 10.442], [10.43, 6.488, 8.843], [6.643, 5.344, 5.726], [5.637, 10.237, 8.649], [2.336, 6.854, 8.044], [2.965, 3.714, 7.27], [6.07, 1.26, 8.281], [7.214, 3.478, 11.374], [5.573, 7.818, 11.912], [10.417, 3.417, 6.337], [4.815, 8.59, 6.33], [9.582, 9.168, 12.514], [9.85, 0.458, 8.37], [9.959, 9.442, 10.953], [8.356, 10.189, 12.909], [1.966, 2.613, 12.138], [1.826, 7.192, 10.625], [3.967, 4.629, 5.063], [7.546, 1.38, 7.634], [0.984, 8.976, 8.935], [6.988, 10.344, 12.067], [3.644, 0.997, 6.545], [3.87, 9.921, 6.115], [9.304, 4.615, 6.106], [4.516, 3.093, 11.558], [1.226, 3.705, 5.354], [9.039, 5.823, 9.32], [8.778, 3.859, 11.41], [8.76, 9.914, 6.288], [3.258, 1.998, 5.298], [0.121, 10.196, 9.62], [5.865, 9.277, 12.632], [5.929, 2.126, 9.622], [8.821, 5.085, 12.476], [0.348, 1.016, 13.181], [2.073, 2.758, 8.222], [8.561, 7.308, 17.429], [3.316, 8.982, 23.115], [8.646, 3.517, 19.445], [1.48, 7.564, 21.297], [1.563, 7.868, 23.401], [1.647, 5.069, 21.13], [1.799, 10.171, 21.14], [4.883, 10.282, 20.65], [3.207, 7.891, 19.459], [8.649, 5.037, 21.028], [1.383, 1.764, 17.971], [10.468, 4.481, 19.355], [3.246, 0.901, 20.897], [3.273, 6.361, 20.813], [6.763, 7.256, 19.344], [10.314, 10.455, 24.503], [8.563, 4.053, 24.93], [5.062, 4.052, 24.937], [8.43, 4.764, 17.736], [8.565, 1.247, 24.878], [1.566, 9.307, 24.927], [4.926, 5.104, 20.935], [8.675, 7.575, 21.173], [8.252, 2.262, 21.044], [10.313, 8.983, 23.114], [8.562, 9.305, 24.929], [5.063, 6.495, 24.88], [3.315, 5.202, 24.505], [10.311, 1.205, 22.919], [3.316, 10.452, 24.506], [1.561, 6.496, 24.872], [5.648, 9.962, 17.842], [1.56, 1.248, 24.876], [1.386, 8.956, 19.679], [10.368, 6.088, 20.871], [6.655, 1.588, 18.713], [6.814, 10.453, 24.506], [3.316, 3.733, 23.115], [8.562, 2.617, 23.404], [7.209, 9.693, 20.094], [6.81, 3.734, 23.116], [3.315, 1.206, 22.924], [5.064, 9.304, 24.933], [10.116, 0.43, 17.665], [6.808, 6.456, 22.924], [3.516, 1.215, 16.661], [6.811, 8.984, 23.113], [1.83, 2.433, 21.175], [10.313, 6.455, 22.919], [8.562, 7.868, 23.403], [6.812, 5.202, 24.508], [4.962, 3.78, 19.382], [5.085, 2.363, 21.082], [8.553, 8.428, 19.33], [5.068, 7.578, 21.266], [5.205, 8.614, 19.41], [1.566, 4.054, 24.929], [3.315, 6.456, 22.922], [5.067, 1.246, 24.882], [6.802, 4.318, 19.625], [8.565, 6.494, 24.873], [1.697, 3.649, 19.674], [6.817, 5.997, 20.885], [10.315, 3.731, 23.114], [5.064, 7.866, 23.404], [1.565, 2.617, 23.402], [10.315, 5.202, 24.502], [2.344, 10.496, 14.354], [6.697, 0.979, 20.806], [3.2, 4.879, 19.158], [5.063, 2.616, 23.406], [6.812, 1.208, 22.922], [8.387, 5.902, 16.761], [0.656, 7.152, 16.868], [4.271, 7.383, 16.19], [6.522, 1.072, 16.186], [0.92, 9.241, 17.555], [5.773, 3.798, 14.958], [3.481, 2.25, 19.0], [9.981, 9.924, 19.462], [2.755, 7.327, 16.12], [4.718, 0.224, 14.947], [9.504, 5.856, 15.729], [8.127, 10.239, 17.577], [4.798, 8.485, 15.262], [0.263, 9.209, 13.676], [2.824, 1.219, 17.975], [5.693, 4.831, 15.996], [6.984, 5.817, 16.036], [4.862, 7.467, 17.566], [2.9, 10.445, 18.821], [0.851, 0.053, 14.301], [4.656, 5.959, 15.547], [9.385, 2.094, 18.306], [5.33, 4.359, 17.401], [0.013, 7.307, 19.226], [6.75, 0.5, 17.573], [0.097, 0.403, 15.563]]}, "structure_after_r2SCAN": {"cell_angstrom": [10.5, 10.5, 30.0], "elements": "O Si O Si O O O Si O O Si Si O O Si Si O Si O Si O O O O O O Si O O Si Si O Si O O O O O O O O O Si O Si Si Si Si O O O O O O O O Si Si O O O O Si Si O O Si O O O O Si O O Hf O Hf O O O O O O O Hf Hf O Hf O O O O O O O O O O O Hf O Hf O O O Hf Hf O Hf O Hf O O O O Hf O O O O O Hf Hf Hf O Hf O Hf O O O O O Hf Hf O Hf Hf Hf O Hf O Hf O P La P O O O O O O La O O O O P P O O O P O O O O P O", "tags": "10011010111001110001011000111001110010000001100101111000100010110011111012112111111111122212211122222221211122212221212122211111222121122221112211111111111111111111111111", "positions_angstrom": [[6.148, 1.192, 12.149], [8.084, 5.656, 6.491], [2.458, 1.23, 7.687], [0.719, 1.746, 11.801], [4.083, 6.119, 9.808], [4.621, 7.228, 5.396], [2.543, 3.148, 9.705], [8.967, 0.831, 7.075], [4.021, 7.341, 12.102], [5.79, 8.08, 10.306], [3.026, 3.47, 11.224], [7.81, 8.662, 6.693], [7.625, 8.585, 8.326], [8.322, 6.681, 10.444], [3.143, 6.416, 11.103], [6.575, 9.16, 9.411], [8.011, 5.58, 8.12], [2.859, 3.557, 5.658], [8.404, 7.239, 6.164], [8.141, 6.455, 12.044], [5.014, 1.647, 7.134], [8.872, 7.698, 12.725], [9.876, 2.629, 11.783], [6.356, 9.006, 6.061], [0.539, 3.223, 7.856], [4.599, 8.04, 7.859], [5.994, 2.495, 11.174], [9.36, 4.342, 9.974], [6.553, 6.565, 12.354], [5.016, 5.669, 5.81], [3.93, 6.607, 8.286], [7.373, 10.056, 10.51], [1.233, 7.39, 9.107], [2.726, 4.986, 11.696], [9.648, 1.973, 6.127], [4.716, 5.544, 7.388], [0.887, 0.888, 10.416], [10.43, 6.488, 8.843], [6.643, 5.344, 5.726], [5.637, 10.237, 8.649], [2.336, 6.854, 8.044], [2.965, 3.714, 7.27], [6.07, 1.26, 8.281], [7.315, 3.367, 11.365], [5.567, 7.752, 11.891], [10.417, 3.417, 6.337], [4.815, 8.59, 6.33], [9.521, 9.129, 12.435], [9.85, 0.458, 8.37], [9.91, 9.395, 10.878], [8.394, 10.246, 12.858], [2.079, 2.532, 12.121], [1.804, 7.181, 10.619], [3.967, 4.629, 5.063], [7.546, 1.38, 7.634], [0.984, 8.976, 8.935], [6.997, 10.334, 12.055], [3.644, 0.997, 6.545], [3.87, 9.921, 6.115], [9.304, 4.615, 6.106], [4.586, 3.193, 11.493], [1.226, 3.705, 5.354], [9.053, 5.788, 9.323], [8.857, 3.808, 11.422], [8.76, 9.914, 6.288], [3.258, 1.998, 5.298], [0.113, 10.185, 9.611], [5.951, 9.184, 12.631], [5.934, 2.148, 9.597], [8.851, 5.067, 12.446], [0.505, 0.862, 13.123], [2.073, 2.758, 8.222], [8.715, 6.783, 17.082], [3.529, 8.3, 22.816], [8.825, 2.909, 19.152], [1.67, 6.899, 20.981], [1.776, 7.186, 23.101], [1.86, 4.416, 20.869], [1.991, 9.495, 20.831], [5.066, 9.617, 20.304], [3.404, 7.242, 19.168], [8.83, 4.388, 20.753], [1.47, 1.153, 17.914], [10.675, 3.792, 19.115], [3.437, 0.221, 20.622], [3.481, 5.693, 20.512], [6.965, 6.603, 19.017], [10.527, 9.773, 24.204], [8.776, 3.37, 24.63], [5.274, 3.37, 24.638], [8.726, 4.275, 17.476], [8.778, 0.564, 24.579], [1.779, 8.624, 24.628], [5.138, 4.431, 20.652], [8.868, 6.917, 20.868], [8.436, 1.599, 20.703], [10.526, 8.3, 22.815], [8.775, 8.622, 24.63], [5.276, 5.813, 24.58], [3.528, 4.52, 24.206], [10.524, 0.523, 22.619], [3.529, 9.769, 24.207], [1.774, 5.814, 24.573], [5.77, 9.341, 17.439], [1.772, 0.566, 24.576], [1.571, 8.288, 19.379], [10.565, 5.419, 20.579], [6.748, 0.93, 18.442], [7.027, 9.771, 24.206], [3.529, 3.05, 22.815], [8.775, 1.934, 23.104], [7.376, 9.036, 19.741], [7.023, 3.051, 22.817], [3.528, 0.523, 22.624], [5.277, 8.621, 24.633], [10.232, -0.157, 17.443], [7.021, 5.774, 22.624], [3.464, 0.724, 16.384], [7.024, 8.302, 22.814], [2.043, 1.759, 20.923], [10.526, 5.772, 22.62], [8.775, 7.186, 23.104], [7.025, 4.519, 24.208], [5.173, 3.102, 19.108], [5.302, 1.694, 20.796], [8.748, 7.765, 19.032], [5.286, 6.912, 20.941], [5.401, 7.952, 19.085], [1.779, 3.372, 24.63], [3.528, 5.773, 22.622], [5.28, 0.564, 24.582], [6.995, 3.719, 19.264], [8.778, 5.811, 24.574], [1.912, 2.994, 19.445], [7.008, 5.357, 20.581], [10.528, 3.048, 22.815], [5.276, 7.183, 23.105], [1.778, 1.934, 23.103], [10.528, 4.52, 24.203], [2.499, 10.071, 14.039], [6.891, 0.307, 20.52], [3.413, 4.217, 18.875], [5.276, 1.933, 23.107], [7.025, 0.525, 22.622], [8.536, 5.358, 16.461], [0.791, 6.533, 16.527], [4.447, 6.648, 15.873], [6.666, 0.523, 15.909], [1.026, 8.602, 17.223], [6.114, 3.205, 14.594], [3.658, 1.584, 18.758], [10.157, 9.288, 19.192], [2.932, 6.686, 15.789], [4.798, -0.546, 14.983], [9.58, 5.326, 15.354], [8.264, 9.639, 17.268], [5.03, 7.686, 14.905], [0.299, 9.021, 13.457], [2.907, 0.616, 17.755], [5.894, 4.131, 15.708], [7.087, 5.227, 15.853], [5.026, 6.791, 17.251], [3.05, 9.779, 18.473], [1.024, -0.232, 14.115], [4.76, 5.187, 15.302], [9.429, 1.514, 17.918], [5.517, 3.558, 17.065], [0.187, 6.643, 18.917], [6.897, -0.101, 17.271], [0.368, 0.066, 15.431]]}, "run_times": ["melt and quench of 2 cells with the learned potential PET-MAD, 64 runs (170 atoms): 2,454 to 5,757 s each on 4 vCPUs (AMD EPYC, Intel Xeon).", "r²SCAN relaxation, 128 runs (170 atoms): 108 to 1,222 s each on 16 vCPUs (AMD EPYC, Intel Xeon).", "HSE06 single point, 4 runs (170 atoms): 408 to 921 s each on 16 vCPUs (AMD EPYC, Intel Xeon)."]}